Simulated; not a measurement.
{"formula": "YAg3Sc2S6", "space_group": "C2/m", "property": "electronic permittivity and Born charges", "method": {"name": "HSE06 perturbation theory, with the ions held, on the structure from r²SCAN", "program": "dft", "known_error": "In our tests of HSE06 on 19 crystals without moments, the electronic permittivity was typically 2% from the measured one, and at worst 35% too low."}, "notes": ["The indices and the reflectance, at normal incidence, hold well below the gap and above the vibrations, and the polarisability is by Clausius and Mossotti's relation. A single permittivity is a mean over directions, and the single index and the reflectance follow from the mean electronic permittivity. The principal indices are listed lowest first, and the birefringence is their spread.", "Tensors have x along a and y in the plane of a and b, and a Born tensor is that of the atom at its site's listed position, with a row for each direction of the field. An element's sites are numbered in the structure's order.", "The remaining notes are on the crystal's structure and ground state.", "r²SCAN puts Cu's and Ag's filled d levels too high, so such a compound's gap is typically 0.6 to 1.1 eV too narrow, and can close."], "caution": "Some of these results are doubtful; see the notes after them.", "structure": {"cell": {"a": 15.449, "b": 3.847, "c": 9.164, "beta": 107.83}, "sites": [["Ag", "2a", 0, 0, 0], ["Ag", "4i", 0.3257, 0, 0.5852], ["Y", "2c", 0, 0, 0.5], ["Sc", "4i", 0.3317, 0, 0.1579], ["S", "4i", 0.1603, 0, 0.0236], ["S", "4i", 0.1827, 0, 0.652], ["S", "4i", 0.4934, 0, 0.7072]], "relaxed_in": "r²SCAN", "starting_structure": "a calculated one from the Alexandria database"}, "values": {"electronic_permittivity": 6.28, "refractive_index": 2.51, "principal_refractive_indices": [2.451, 2.462, 2.601], "birefringence": 0.15, "reflectance_below_the_gap": 0.184, "electronic_polarisability_Å3_per_formula_unit": 39.5, "electronic_permittivity_tensor": [[6.59, 0, 0.32], [0, 6.06, 0], [0.32, 0, 6.18]], "born_charges_e": [{"site": "Ag1", "mean": 1.08, "tensor": [[1.05, 0, -0.25], [0, 0.82, 0], [-0.17, 0, 1.38]]}, {"site": "Ag2", "mean": 1.06, "tensor": [[1.13, 0, -0.03], [0, 0.9, 0], [-0.06, 0, 1.15]]}, {"site": "Y", "mean": 3.52, "tensor": [[3.3, 0, 0.93], [0, 4.0, 0], [0.32, 0, 3.27]]}, {"site": "Sc", "mean": 3.88, "tensor": [[3.23, 0, 0.69], [0, 4.33, 0], [1.13, 0, 4.08]]}, {"site": "S1", "mean": -2.32, "tensor": [[-2.04, 0, -0.34], [0, -2.49, 0], [-0.68, 0, -2.43]]}, {"site": "S2", "mean": -2.46, "tensor": [[-2.08, 0, -0.09], [0, -2.79, 0], [0.12, 0, -2.53]]}, {"site": "S3", "mean": -2.45, "tensor": [[-2.43, 0, -0.56], [0, -2.35, 0], [-0.58, 0, -2.59]]}]}, "ground_state": {"method": "r²SCAN", "program": "dft", "energy_above_hull_meV_per_atom": 31, "magnetic_order": "none"}, "notes_on_the_results": {"notes": ["Those differ slightly, which adds to the error of any difference between the runs, and can by itself fail a check.", "The field's k-mesh was a little too coarse. So HSE06's response is corrected by two thirds of the change that r²SCAN shows from that mesh to a converged one, since HSE06's electronic permittivity changed by about that share in our tests. Uncorrected, the mean electronic permittivity is 6.12.", "The structure's stability wasn't tested in HSE06. In r²SCAN a vibration at Γ is imaginary, at 28i cm⁻¹."]}, "run_times": {"this_property": ["HSE06 single point (12 atoms, 24 k-points): 25 s on 16 vCPUs (Intel Xeon).", "HSE06 DFPT permittivity and Born charges with their ground state (12 atoms, 24 k-points): 26 min on 16 vCPUs (Intel Xeon).", "r²SCAN DFPT permittivity and Born charges with their ground state (12 atoms, 24 k-points): 53 s on 16 vCPUs (Intel Xeon).", "r²SCAN DFPT permittivity and Born charges with their ground state (12 atoms, 60 k-points, further k-points of its own for the field's response): 31 s on 16 vCPUs (AMD EPYC).", "Together these used 7.5 vCPU-hours."]}}